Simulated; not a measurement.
{"formula": "BiAsSe3", "space_group": "P2_1/m", "property": "large polarons", "method": {"name": "r²SCAN+rVV10, by Fröhlich's model and Feynman's solution of it, from the band masses, the Born charges and the vibrations at Γ, with the response to a field in r²SCAN", "program": "dft", "known_error": "In our tests on six simple semiconductors and halides, the electrons' coupling lay within 20% of the value that follows from measurements in five (listed by Devreese, arXiv:cond-mat/0004497) and was half of it in CuCl (whose measured phonon we took from memory), and holes, edges of d or f bands and compounds of Pb, Bi or Po weren't tested."}, "notes": ["The values leave out spin–orbit coupling.", "The remaining notes are on the crystal's structure and ground state.", "The ground state's two gaps alone don't show whether spin–orbit coupling has inverted the bands.", "Without spin–orbit coupling, the gap in r²SCAN+rVV10 of a compound of Pb, Bi or Po can be far wider than the real one, as it is in PbTe and Bi₂Te₃.", "With spin–orbit coupling a gap in r²SCAN+rVV10 is usually too narrow, unless the bands are inverted, so it needn't be nearer the real one than the gap without."], "caution": "Some of these results are doubtful; see the notes after them.", "structure": {"cell": {"a": 6.305, "b": 3.93, "c": 10.842, "beta": 96.2}, "sites": [["Bi", "2e", 0.1861, 0.25, 0.1335], ["As", "2e", 0.2596, 0.25, 0.4812], ["Se", "2e", 0.577, 0.25, 0.3692], ["Se", "2e", 0.7568, 0.25, 0.055], ["Se", "2e", 0.9303, 0.25, 0.6738]], "relaxed_in": "r²SCAN+rVV10", "starting_structure": "a calculated one from the Alexandria database"}, "values": {"electron_frohlich_coupling": null, "electron_polaron_binding_meV": null, "electron_polaron_mass_m_e": null, "hole_frohlich_coupling": null, "hole_polaron_binding_meV": null, "hole_polaron_mass_m_e": null, "mean_longitudinal_polar_phonon_meV": null}, "ground_state": {"method": "r²SCAN+rVV10", "program": "dft", "energy_above_hull_meV_per_atom": 66, "magnetic_order": "none"}, "notes_on_the_results": {"notes": ["A vibration at Γ is imaginary, at 70i cm⁻¹, so the crystal would distort. That vibration's kinetic energy is 68% As and 32% Se. The model can't be solved with that vibration. ε∞, which doesn't depend on the vibrations, is 17.81."]}, "run_times": {"this_property": ["r²SCAN+rVV10 finite-difference Γ-point phonons with their ground state (10 atoms, 80 k-points): 45 s on 16 vCPUs (AMD EPYC).", "r²SCAN DFPT permittivity and Born charges with their ground state (10 atoms, 80 k-points, 576-point k-mesh for the density and further k-points of its own for the field's response): 3.6 min on 16 vCPUs (AMD EPYC).", "r²SCAN+rVV10 single point with band energies, 2 runs (10 atoms, 80 k-points): 16 s (bands at 105 k-points) and 23 s (bands at 197 k-points) on 16 vCPUs (Intel Xeon).", "r²SCAN+rVV10 single point with band energies, 5 runs (10 atoms, 80 k-points): from 13 s (bands at 1 k-point) to 18 s (bands at 8 k-points) on 4 vCPUs (Intel Xeon), summing to 79 s.", "Together these used 85 vCPU-minutes."]}}